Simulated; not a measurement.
{"formula": "LaRhIn5", "space_group": "P4/mmm", "property": "optical response and colour of a metal", "method": {"name": "r²SCAN", "program": "dft", "known_error": "In our tests on 21 metals, its reflectance near 633 nm missed the measured one by 4 percentage points in the median, but by 19 to 28 in copper, TiN and AuAl₂, and in an earlier test by 38 in VN."}, "notes": ["The spectrum is that of independent particles, without local fields or spin–orbit coupling. The free electrons' damping isn't calculated, but taken as 0.1 eV. The transitions between bands are smeared by 0.1 eV, and their lifetimes, which would smooth peaks and dips, are left out.", "A reflectance is a flat surface's at normal incidence, and the colour is that of its mirror reflection in daylight. They and ε are means over polarisations. The film is free-standing and has that mean ε, and the sunlight is AM1.5G. The sphere is far smaller than the wavelength, and a value for a range is a mean over photon energy.", "r²SCAN misplaces the f levels of La, so the transitions from or to them are unreliable.", "The lowest plasmon is taken as the first energy at which ε₁ rises through zero with an ε₂ under 2, or under 5 if that zero is sharp. The strongest peak of energy loss can lie far higher. Over 8 eV ε₁ often grazes zero, so the plasmon can be many eV wide, and another zero could have counted. Its energy hasn't been tested against measurement."], "structure": {"cell": {"a": 4.708, "c": 7.628}, "sites": [["La", "1a", 0, 0, 0], ["Rh", "1b", 0, 0, 0.5], ["In", "1c", 0.5, 0.5, 0], ["In", "4i", 0, 0.5, 0.3082]], "relaxed_in": "r²SCAN", "starting_structure": "a calculated one from the Materials Project"}, "values": {"unscreened_plasma_energy_of_free_electrons_eV": 4.76, "least_unscreened_plasma_energy_over_polarisations_eV": 4.08, "polarisation_of_plasmon_and_onset": "across c", "lowest_plasmon_eV": 12.15, "interband_onset_eV": null, "reflectance_percent": {"450 nm": 58, "550 nm": 62, "633 nm": 61, "650 nm": 61}, "permittivity_at_633_nm": {"ε1": -3.8, "ε2": 25}, "interband_ε2": {"0.5 eV": 39, "0.75 eV": 35, "1 eV": 28, "1.25 eV": 28, "1.5 eV": 27, "2 eV": 25, "3 eV": 12, "5 eV": 6.8}, "plasmonic_quality_−ε1/ε2_at_633_nm": 0.15, "colour_CIELAB": {"L*": 82, "a*": -1, "b*": 3, "C*": 3}, "sunlight_absorbed_by_an_opaque_piece_percent": 38, "daylight_through_a_10_nm_film_percent": 20, "width_of_hyperbolic_range_eV": 0.0, "absorption_of_a_small_sphere_in_water_um2_per_um3": {"400 to 700 nm": 16, "700 to 1350 nm": 4.7}, "mean_interband_ε2_from_800_to_2500_nm": 31}, "ground_state": {"method": "r²SCAN", "program": "dft", "energy_above_hull_meV_per_atom": 0, "magnetic_order": "none"}, "notes_on_the_results": {"notes": ["The free electrons' plasma energy is 4.76 eV (5.1 across c and 4.1 along c). The plasmon is given for light polarised across c, where the crystal conducts best. With the transitions between bands, the lowest plasmon lies at 12.15 eV, where that polarisation's ε₁ rises through zero and ε₂, with the free electrons' part, is 0.52.", "For light polarised across c, the ε₂ of the transitions between bands is already over 1 at 0.3 eV, the lowest energy that is looked at, so no onset is given. A clear window, in which it stays under 1 just above the plasmon, is looked for only where the plasmon lies under 5 eV.", "At 633 nm, by axis, ε is −6.1 + 20i across c and 0.87 + 35i along c.", "The absorption of a small sphere of it in water has no strong, clear peak between 0.5 and 5 eV, but rises to 74 μm² per μm³ by 5 eV. The sphere's plasmon needs ε₁ near −3.5 and a small ε₂.", "From 0.91 eV to 2.01 eV, ε₁ is negative for one polarisation and positive for another. But to count as hyperbolic it has to be larger in size than ε₂ in both, and no such range is 0.05 eV wide. Within that stretch it comes nearest at 1.70 eV, where ε is −7.6 + 25i across c and 11 + 36i along c."]}, "run_times": {"this_property": ["r²SCAN single point with independent-particle optics (7 atoms, 384 k-points, 65 empty bands): 11 min on 4 vCPUs (Intel Xeon)."]}}